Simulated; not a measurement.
{"formula": "Sr9Sn3N2", "space_group": "P-3m1", "property": "electric field gradients and quadrupole couplings", "method": {"name": "r²SCAN", "program": "dft", "known_error": "In our tests on 74 crystals, none a known magnet or with a U, 83 quadrupole couplings lay typically 10% from the measured ones, but small ones can be far off, and in four salts with nearly degenerate d orbitals Fe's Mössbauer splittings were mostly 1.6 to 3 times too large."}, "notes": ["The gradients are for atoms at rest. Vzz is the tensor's principal value of largest size. A coupling is the size of eQVzz/h, for the isotope's tabulated quadrupole moment Q (Stone, IAEA, INDC(NDS)-0833, 2021). A site's number counts its element's sites in the structure's order.", "Spin–orbit coupling is left out, which can move the gradients at and beside Sn. In our tests it moved some heavy elements' by next to nothing, and Bi's in Bi₂Se₃ by over half.", "The gradients are those of the magnetic state, whose order, uneven filling of the orbitals or slight distortion can give a site a gradient or an asymmetry that the structure's symmetry forbids. Where it makes a site's atoms differ, the largest is given. An NQR line leaves out the hyperfine field of that order, which would split it."], "caution": "Some of these results are doubtful; see the notes after them.", "structure": {"cell": {"a": 7.44, "c": 9.137}, "sites": [["Sr", "3e", 0.5, 0, 0], ["Sr", "6i", 0.1746, 0.8254, 0.322], ["Sn", "1a", 0, 0, 0], ["Sn", "2d", "1/3", "2/3", 0.6626], ["N", "2d", "1/3", "2/3", 0.1708]], "relaxed_in": "r²SCAN", "starting_structure": "a calculated one from the Alexandria database"}, "values": {"sites": {"Sr1": {"Vzz_1e21_V_per_m2": -14.6, "asymmetry": 0.05, "isotope": "87Sr", "quadrupole_coupling_size_MHz": 108, "highest_NQR_line_MHz": 18.0}, "Sr2": {"Vzz_1e21_V_per_m2": -5.3, "asymmetry": 0.04, "isotope": "87Sr", "quadrupole_coupling_size_MHz": 39.1, "highest_NQR_line_MHz": 6.52}, "Sn1": {"Vzz_1e21_V_per_m2": 1.34, "asymmetry": 0.0}, "Sn2": {"Vzz_1e21_V_per_m2": null}, "N": {"Vzz_1e21_V_per_m2": 0.16, "asymmetry": 0.0, "Vzz_axis": "along c", "isotope": "14N", "quadrupole_coupling_size_MHz": 0.08, "highest_NQR_line_MHz": 0.06}}}, "ground_state": {"method": "r²SCAN", "program": "dft", "energy_above_hull_meV_per_atom": 0, "magnetic_order": "ferromagnetic"}, "notes_on_the_results": {"notes": ["In 10²¹ V/m², Vzz comes out as −0.41 (asymmetry 0.00) at Sn2. That isn't given as a value, since it changes much with the k-points.", "By Löwdin's projections, N's p orbital along the axis of Vzz holds 1.40 electrons, and the two across it 1.41 each on average. These counts move charge from anions to cations, so they compare only between sites with like neighbours, and to about 0.03 electron. In our tests an imbalance of under 0.2 electron followed the gradient poorly.", "At Sr1, Sr2 and Sn1, a coarser mesh of k-points may change the gradient by up to a quarter, or by 0.04 × 10²¹ V/m² where it is small.", "The remaining notes are on the crystal's structure and ground state.", "DFT often gives a metal weak moments that the real one lacks, so this one's may not be real."]}, "run_times": {"this_property": ["r²SCAN single point with electric field gradients, 2 runs (14 atoms, spin-polarised): 42 s (288 k-points) and 55 s (525 k-points) on 16 vCPUs (AMD EPYC).", "r²SCAN single point (14 atoms, 288 k-points, spin-polarised): 56 s on 16 vCPUs (AMD EPYC).", "Together these used 41 vCPU-minutes."]}}